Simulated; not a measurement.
{"step": "Rh(acac)(cod)* → Rh(cyclo[CH2CH2CHCHCH2CHCHCH])(acac)* + H*", "covered_by": "NH*, 14 in the cell, or 7.9 a nm²", "abbreviations": {"acac": "acetylacetonate, C5H7O2", "cod": "1,5-cyclooctadiene, C8H12"}, "face": "Rh(211)", "about": "Part of a network of reactions for the thermal atomic layer deposition of Rh on itself. The slab was cut from the crystal at rev-vdW-DF2's lattice (a = 3.811 Å), and is 8.4 Å thick, with its lowest 50% of atoms held. It has (111) terraces three atoms wide, between (100) steps. In rev-vdW-DF2's tests of this slab with Cl, CO and an adatom, a finer k-mesh than the energies' moved an energy of adsorption by up to 0.02 eV (1.3%), a wider cell (where the site was the same) by 0.006 eV (0.4%), and more held layers by 0.03 eV (1.7%), where the percentages are of those energies' mean size. The clean slab has no moment in rev-vdW-DF2, but r²SCAN+rVV10 has a magnetic state that is 2 meV an atom lower, which isn't used.", "method": "Plane-wave PAW DFT in our DFT code. rev-vdW-DF2 made the structures and vibrations, from starts that learned potentials proposed, and r²SCAN+rVV10, optB88-vdW and RPBE are single points on those structures. optB88-vdW is close kin to rev-vdW-DF2, so their agreement shows little. RPBE has no dispersion, so it binds large fragments too weakly, to the slab and to each other. A star marks what is adsorbed. Energies are electronic, with no zero-point energy unless they say so. PET-MAD ran with D3 dispersion. The slab is Rh120, with its lowest 60 atoms held, in a cell of 1.78 nm² by 30 Å, with a dipole correction. Its k-mesh is 2×2 shifted for structures and 2×2 shifted for energies, which are extrapolated from a Gaussian smearing of 0.2 eV. Each energy had a search for lower electronic states. rev-vdW-DF2's also tested for a magnet, and the other methods have spin only where it found one. In a bond or a structure the slab's atoms are marked (s) and the layer's (l), and z is from the slab's highest atom under the layer alone. Atoms count as bonded within 1.22 times the sum of their covalent radii plus 0.1 Å, and hollows of different stacking aren't told apart. Wavenumbers are with the slab held still, so by the reduced mass the stretch of a bond to one of its atoms is too low, by up to about half where that atom is much the lighter. The layer is held still too, so the stretch of a heavy atom's bond to one of its light atoms can be several times too low. The layer's copies are spectators, and whatever the equation names is added to them. Every structure has that same count, which stay whole on the slab but are arranged anew, and its energy is taken against the layer alone, as its own search arranged it, which needn't be the lowest way. What is added can squeeze the spectators into the rest of a small cell, which can cost more than on a wide face at this coverage. Only a metal atom that is added, bare or in a complex, may bond to spectators, and not if one of its ligands is their like. Any other bond to one counts as another species, and so as another step. Whether such a layer would form, or last at a process's temperature, isn't tested here. Each reactant and product is at its lowest found, in a cell of its own with the whole layer. But Rh(acac)(cod)* was sought by landing the free molecule, so a lower form may lie behind a barrier. A path may pass through such a form, and the values still count from the given one.", "the_layer_alone_in_rev-vdW-DF2": {"copies_by_their_bonds": {"N to 3 Rh": 10, "N to 4 Rh": 4}}, "search": "The learned potential PET-MAD began 18 scans and 40 guesses with the bonds half made, tried tops in 112 further arrangements of the spectators, and refined the lowest. A further search put DFT's top on the clean face among the spectators. DFT tried only the lowest few paths, and a lower one may exist. Moves between sites, of the spectators too, are taken to be faster than the step.", "known_errors": ["Against 15 barriers of small molecules on Ru, Rh, Ir and NiAl, derived from measurements (three are those of functionals that match molecular beams, one of them RPBE), the mean absolute error was 0.41 eV (46% of the mean size) in rev-vdW-DF2, 0.50 (55%) in r²SCAN+rVV10, 0.35 (39%) in optB88-vdW and 0.16 (18%) in RPBE. On average rev-vdW-DF2 put the 7 from the gas 0.56 eV (77%) too low, the 5 splittings on the surface 0.29 eV (31%) too low and the 3 recombinations 0.28 eV (22%) too high. In rev-vdW-DF2, 29 differences between them of over 0.2 eV (0.87 on average) were 58% off, and 86% had the right sign. So rev-vdW-DF2 missed our pass mark (0.2 eV and 25%, with differences under 50% off and 85% right in sign). RPBE met it. Trends between faces are barely tested. No measured case had a halogen, a precursor or a large ligand, or was on Mo or a silicide.", "In all 26 whole reactions that were checked against tabulated enthalpies (of metal halides, carbonyls and RuO₄), all four methods put the way from the gaseous precursor to the film too far uphill, by a mean 1.6 to 1.9 eV a molecule (47% to 57% of the mean size). Their spread doesn't show this error, and how it's shared among the steps is unknown.", "That check is of clean faces. Among spectators only two values were checked, water's binding among O on Ru and CO's barrier to burning among O on Rh (with 0.44 of a layer, against the measured 0.5), and the mean absolute error was 0.18 eV (20% of the mean size) in rev-vdW-DF2, 0.33 (37%) in r²SCAN+rVV10, 0.18 (21%) in optB88-vdW and 0.27 (30%) in RPBE. These are too few for a pass.", "A lower arrangement may exist. A fragment that is no step's reactant has seldom had such a start.", "Of 161 random states and tops on covered faces, a search twice as long from another seed found one lower by over 0.1 eV for 29 (18%), by 1.12 eV at most, and only a higher one for 25. It found one for 1 of the 2 that had none.", "In 14 random cases with no spin in the narrower cells, VASP's r²SCAN+rVV10 gave the saddles' heights over their two ends within 0.008 eV of this program's on average (1.0% of their mean size), and 0.04 eV at worst."], "outcome": "The top is a saddle that was converged on DFT's forces, with a negative curvature along its mode. DFT relaxations from its two sides gave the structures before and after it. Those could stop at 0.05 eV/Å, so either may be a shelf and no true minimum.", "top_above_the_reactants_eV": {"covered": {"rev-vdW-DF2": 1.39, "r²SCAN+rVV10": 1.33, "optB88-vdW": 1.4, "RPBE": 1.69, "range": "0.36 eV, 25% of their mean size (0.07 eV without RPBE)"}, "clean": {"rev-vdW-DF2": 0.4, "r²SCAN+rVV10": 0.38, "optB88-vdW": 0.51, "RPBE": 0.5}}, "top_above_the_free_molecule_eV": {"covered": {"rev-vdW-DF2": 0.05, "r²SCAN+rVV10": -0.3, "optB88-vdW": -0.23, "RPBE": 2.15, "range": "2.45 eV, 359% of their mean size (0.35 eV without RPBE)", "signs": "differ"}, "clean": {"rev-vdW-DF2": -3.11, "r²SCAN+rVV10": -3.87, "optB88-vdW": -2.95, "RPBE": 0.34}}, "rise_of_the_top_from_the_clean_face_eV": {"rev-vdW-DF2": 3.16, "r²SCAN+rVV10": 3.57, "optB88-vdW": 2.71, "RPBE": 1.81, "range": "1.76 eV, 63% of their mean size (0.86 eV without RPBE)", "signs": "agree"}, "rates": {"about": "By transition-state theory, at kT/h over the highest in free energy of the top and the two sides, with no tunnelling, diffusion or count of equivalent paths. Where two fragments meet, a constant is per site, and is to be multiplied by both coverages. The adsorbate's atoms vibrate harmonically on a rigid slab, with imaginary modes and those under 50 cm⁻¹ raised to that, which understates the entropy of what is loosely bound. They leave out the layer's own vibrations and the entropy of its arrangements. The products apart have no energy here, so no rise to them is counted.", "°C": [200, 300, 400], "forward": {"rev-vdW-DF2_zero_point_change_to_the_top_eV": -0.15, "rev-vdW-DF2_prefactor_over_the_top_at_300_°C_per_s": "2.0e+12", "log10_rate_constant_per_s": {"rev-vdW-DF2": [-0.9, 1.4, 3.1], "r²SCAN+rVV10": [-0.3, 2.0, 3.6], "optB88-vdW": [-1.1, 1.3, 3.0], "RPBE": [-4.1, -1.2, 0.9], "range": [3.8, 3.2, 2.7], "range_without_RPBE": [0.8, 0.7, 0.6]}}, "from_the_gas": {"about": "Of an ideal gas that is trapped at every collision, and then either leaves or takes this step, on 15 sites a nm². It assumes a free way to where the path begins, which may be a ready hole in the layer, so the real chance may be orders of magnitude lower.", "collisions_per_site_and_s_at_10_Pa": [4600.0, 4200.0, 3800.0], "log10_chance_per_collision_if_the_way_in_is_free": {"rev-vdW-DF2": [-5.7, -5.6, -5.6], "r²SCAN+rVV10": [-1.9, -2.6, -3.0], "optB88-vdW": [-2.6, -3.1, -3.5], "RPBE": [-28.1, -24.1, -21.3], "range": [26.2, 21.5, 18.3], "range_without_RPBE": [3.8, 3.0, 2.6]}}}, "in_rev-vdW-DF2": {"apart": {"Rh(acac)(cod)*": "it lies clear of the slab"}, "along_the_path": {"before": {"eV_against_the_top_on_the_structures_mesh": -1.35, "parting_C23–H25_Å": 1.1, "bonded": "no bond to the slab"}, "top": {"eV_against_the_top_on_the_structures_mesh": 0.0, "parting_C23–H25_Å": 1.54, "bonded": "C to 1 Rh; H to 1 Rh"}, "after": {"eV_against_the_top_on_the_structures_mesh": -0.71, "parting_C23–H25_Å": 3.1, "bonded": "C to 1 Rh; H to 3 Rh"}}, "at_the_top": {"bonds_to_the_slab_Å": {"C23–Rh(s)": [2.29], "H25–Rh(s)": [1.57]}, "own_bonds_Å": {"C2–C6": 1.5, "Rh1–O7": 2.04, "C6–O7": 1.28, "C6–C8": 1.41, "C8–C10": 1.4, "C10–C11": 1.5, "Rh1–O15": 2.06, "C10–O15": 1.29, "Rh1–C16": 2.11, "Rh1–C18": 2.14, "C16–C18": 1.41, "C18–C20": 1.52, "C20–C23": 1.55, "Rh1–C26": 2.11, "C23–C26": 1.52, "Rh1–C28": 2.11, "C26–C28": 1.42, "C28–C30": 1.52, "C16–C33": 1.51, "C30–C33": 1.54}, "bader_charge_e": -0.07, "bader_charges_e": {"Rh1": 0.67, "C2": -0.01, "C6": 0.76, "O7": -1.09, "C8": -0.08, "C10": 0.72, "C11": -0.0, "O15": -1.11, "C16": -0.07, "C18": -0.09, "C20": 0.04, "C23": -0.07, "C26": -0.06, "C28": -0.09, "C30": 0.06, "C33": 0.05}, "work_function_eV": {"the_layer_alone": 3.48, "with_it": 3.35}, "wavenumbers_cm-1": "811i 30 31 54 61 72 83 99 117 122 125 130 157 169 177 205 212 253 272 283 289 340 378 387 393 412 432 451 467 501 538 565 609 638 647 680 693 703 761 798 801 811 855 869 884 911 924 928 948 964 973 993 999 1005 1007 1013 1032 1068 1101 1151 1166 1177 1184 1198 1213 1224 1253 1280 1289 1314 1334 1339 1343 1350 1382 1399 1402 1412 1415 1422 1428 1434 1462 1471 1502 1529 2102 2846 2874 2895 2897 2913 2938 2952 2959 2975 2984 2989 3006 3013 3019 3026 3039 3044 3077", "to_the_nearest_spectators_Å": ["H24–H(l) 2.07", "O15–H(l) 2.11", "Rh1–H(l) 2.26"], "structure_Å": "Rh1 0.00 0.00 3.75; C2 -4.09 1.29 3.19; H3 -4.90 0.96 3.86; H4 -4.51 1.25 2.16; H5 -3.81 2.32 3.43; C6 -2.90 0.39 3.30; O7 -1.79 0.97 3.55; C8 -3.09 -1.00 3.11; H9 -4.11 -1.32 2.88; C10 -2.12 -2.01 3.17; C11 -2.52 -3.43 2.85; H12 -2.25 -3.64 1.80; H13 -3.60 -3.59 2.95; H14 -1.96 -4.12 3.50; O15 -0.87 -1.84 3.44; C16 1.60 -0.92 4.77; H17 1.23 -1.90 5.10; C18 1.95 -0.81 3.40; H19 1.81 -1.69 2.77; C20 2.92 0.23 2.87; H21 3.55 -0.23 2.09; H22 3.61 0.54 3.67; C23 2.19 1.48 2.31; H24 2.87 2.35 2.32; H25 2.60 1.02 0.89; C26 0.95 1.77 3.12; H27 0.19 2.38 2.61; C28 0.87 1.76 4.54; H29 0.04 2.34 4.96; C30 2.02 1.48 5.49; H31 1.88 2.08 6.40; H32 2.97 1.83 5.05; C33 2.10 -0.01 5.87; H34 1.47 -0.19 6.76; H35 3.13 -0.29 6.16; Rh(s) 1.30 1.58 0.20; H(l) 2.67 3.78 0.84; H(l) -0.02 -2.68 1.71; H(l) -0.33 -0.07 1.52"}}, "notes": ["Rh(acac)(cod)* is bound differently on the clean face (Rh to 5 Rh; C to 1 Rh (×4); O to 1 Rh (×2); H to 1 Rh), so the two faces' values are of unlike states.", "The two faces' tops are bound in unlike ways, so their difference includes a change of path.", "In RPBE the reactant lies above the free molecule at this structure, so barriers and rates from that state mean little there."], "doubts": ["The barrier to getting through the layer from the gas has no estimate here, and may be what limits this step."], "notes_on_the_results": {"doubts": ["The top, with the layer, moves an atom of the slab by about 0.85 Å, so it doesn't simply lie on the face as that was cut."]}, "run_times": ["a search for a fragment's layers with the learned potential PET-MAD (200 atoms): 6,459 s on 16 vCPUs (Intel Xeon).", "anneals by molecular dynamics, and relaxations with a learned potential, and not DFT (148 atoms): 104 s on one shared H100.", "relaxations with a learned potential, and not DFT (148 atoms): 1 s on one shared H100.", "rev-vdW-DF2 relaxation of a slab in our DFT code, 5 runs (148 atoms): 178 to 626 s each on 16 vCPUs (AMD EPYC, Intel Xeon).", "rev-vdW-DF2 single point on a slab in our DFT code, with a search for lower electronic states, 4 runs (148 to 183 atoms): 140 to 2,606 s each on 16 vCPUs (AMD EPYC, Intel Xeon).", "a search for a fragment's poses with the learned potential PET-MAD (155 atoms): 2,779 s on 16 vCPUs (AMD EPYC).", "a search for a step's saddles with the learned potential PET-MAD, 3 runs (155 to 183 atoms): 1,324 to 3,018 s each on 16 vCPUs (AMD EPYC, Intel Xeon).", "a search for a fragment's poses among spectators with the learned potential PET-MAD (183 atoms): 4,771 s on 16 vCPUs (Intel Xeon).", "rev-vdW-DF2 search for a saddle and its ends in our DFT code, with the learned potential PET-MAD choosing the steps (183 atoms): 5,815 s on 16 vCPUs (AMD EPYC).", "r²SCAN+rVV10 single point on a slab in our DFT code, with a search for lower electronic states, 2 runs (148 to 183 atoms): 581 to 606 s each on 16 vCPUs (Intel Xeon).", "optB88-vdW single point on a slab in our DFT code, with a search for lower electronic states, 2 runs (148 to 183 atoms): 196 to 209 s each on 16 vCPUs (Intel Xeon).", "RPBE single point on a slab in our DFT code, with a search for lower electronic states, 2 runs (148 to 183 atoms): 151 to 284 s each on 16 vCPUs (Intel Xeon).", "rev-vdW-DF2 force constants of an adsorbate by finite differences in our DFT code, 6 runs (183 atoms): 2,553 to 4,743 s each on 16 vCPUs (AMD EPYC, Intel Xeon)."]}